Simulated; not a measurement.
{"formula": "MgH2", "space_group": "Pbcn", "property": "elastic stiffness", "method": {"name": "r²SCAN, from the stresses under strains of about 1% with the atoms relaxed, at 0 K", "program": "dft", "known_error": "In our tests of r²SCAN on semiconductors and insulators without moments, the bulk modulus was typically 6% from the measured one (167 crystals), and the shear modulus 4%, mostly too high (57)."}, "notes": ["The constants are the independent ones, in Voigt's notation, with x along a and y in the plane of a and b.", "The first three moduli are a polycrystal's, as Hill's means of Reuss's and Voigt's bounds, and they give the sound speeds and the Debye temperature. The hydrostatic bulk modulus is a single crystal's, in the limit of zero pressure. The minimum conductivity is Cahill's estimate of what vibrations alone would carry in the same solid fully disordered, at high temperature, and isn't the crystal's.", "An elastically stable crystal can still have unstable vibrations.", "The remaining notes are on the crystal's structure and ground state.", "The gap in r²SCAN is typically 20 to 30% too narrow, by our tests."], "values": {"bulk_modulus_GPa": 50.9, "shear_modulus_GPa": 36.5, "young_modulus_GPa": 88.3, "poisson_ratio": 0.21, "elastically_stable": true, "elastic_constants_GPa": {"C11": 85.8, "C12": 33.7, "C13": 34.5, "C22": 92.4, "C23": 18.6, "C33": 107, "C44": 36.6, "C55": 40.5, "C66": 42.3}, "density_g_per_cm3": 1.47, "hydrostatic_bulk_modulus_GPa": 50.8, "bulk_modulus_bounds_GPa": [50.8, 51.0], "shear_modulus_bounds_GPa": [35.8, 37.1], "universal_anisotropy_index": 0.19, "bulk_over_shear_modulus": 1.4, "young_moduli_along_x_y_z_GPa": [66.1, 78.9, 93.1], "linear_compressibilities_along_x_y_z_per_TPa": [6.38, 7.29, 6.01], "longitudinal_sound_speed_km_per_s": 8.22, "transverse_sound_speed_km_per_s": 4.97, "mean_sound_speed_km_per_s": 5.5, "debye_temperature_K": 763, "minimum_lattice_thermal_conductivity_W_per_m_K": 2.2}, "measured": ["The measured bulk modulus is 44 ± 2 GPa, at room temperature (quoted by Yartys et al., arXiv:2005.03410, 2020).", "Crystals usually soften as they warm, so a modulus that is measured at room temperature tends to lie below the true one at 0 K.", "Measured: bulk modulus 44 GPa (295 K).", "Measured on MgH2 (tetragonal, P42/mnm): density 1.45 g/cm³ (298 K).", "Measured on MgH2 (P42/mnm): density 1.45 g/cm³."], "structure": {"cell": {"a": 4.475, "b": 5.403, "c": 4.904}, "sites": [["Mg", "4c", 0, 0.1658, 0.25], ["H", "8d", 0.228, 0.11, 0.5804]], "relaxed_in": "r²SCAN", "starting_structure": "a calculated one from the Materials Project"}, "ground_state": {"method": "r²SCAN", "program": "dft", "energy_above_hull_meV_per_atom": 0, "magnetic_order": "none"}, "notes_on_the_results": {"notes": ["The remaining notes are on the crystal's structure and ground state.", "The crystal's relaxation began in space group Pca2_1 with 12 atoms in the primitive cell, and ended within 0.03 Å of the higher symmetry of space group Pbcn."]}, "run_times": {"this_property": ["r²SCAN relaxation in a fixed cell for the elastic constants, 6 runs (12 atoms, 160 k-points, 3 steps): 5 to 7 s each on 16 vCPUs, summing to 38 s."]}}